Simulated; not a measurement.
{"formula": "Ti2AlC", "space_group": "P6_3/mmc", "property": "relaxed structure and ground state", "method": {"name": "optB86b-vdW", "program": "VASP 6.6.1", "in_general": "The crystal is relaxed with density functional theory in VASP, a plane-wave PAW code, using optB86b-vdW, a nonlocal van der Waals functional, with spin. DFT starts from a learned potential's guess (PET-MAD or PET-OMat) where that lies near the starting structure, and from the starting structure too where the guess goes far. A few collinear magnetic orders are tried wherever a moment survives, and the relaxation keeps the starting symmetry unless such an order lowers it. All this is at 0 K, for perfectly ordered crystals, without zero-point energy, spin–orbit coupling or a Hubbard U. VASP gives the energies, forces and stresses, and our own optimiser moves the atoms and the cell, with the stress corrected for the finite cutoff."}, "structure": {"cell": {"a": 3.054, "c": 13.67}, "sites": [["Ti", "4f", "1/3", "2/3", 0.5837], ["Al", "2c", "1/3", "2/3", 0.25], ["C", "2a", 0, 0, 0]], "relaxed_in": "optB86b-vdW", "starting_structure": "a calculated one from the Materials Project", "before_relaxation": {"space_group": "P6_3/mmc", "cell": {"a": 3.057, "c": 13.686}, "sites": [["Ti", "4f", "1/3", "2/3", 0.584], ["Al", "2c", "1/3", "2/3", 0.25], ["C", "2a", 0, 0, 0]]}}, "values": {"volume_Å3_per_atom": 13.8, "density_g_per_cm3": 4.05, "formation_energy_eV_per_atom": -0.759, "band_gap_eV": 0.0, "magnetic_order": "none"}, "notes_on_the_results": {"notes": ["Relaxed Ti₂AlC: space group P6_3/mmc, 8 atoms in the primitive cell, 13.80 Å³ per atom, 4.05 g/cm³", "Neighbours: Ti has 3 C at 2.10 Å, 3 Al at 2.88 Å and 9 Ti (3 at 2.89 and 6 at 3.05 Å). Al has 6 Ti at 2.88 Å and 6 Al at 3.05 Å [anticuboctahedron]. C has 6 Ti at 2.10 Å [CTi₆ octahedron, angles 87 to 93°].", "Formation energy: −0.759 eV per atom, from ω-Ti (space group P6/mmm; optB86b-vdW puts this form 11 meV per atom lower than hcp Ti), fcc Al (space group Fm-3m) and graphite (space group P6_3/mmc).", "Magnetism: no moments. No lower state came from starting with parallel spins.", "Band gap (optB86b-vdW): none, so it is a metal. The density of states at the Fermi level, averaged over about 0.1 eV, is 0.34 per eV per atom."]}, "run_times": {"this_calculation": ["VASP, optB86b-vdW single point, 4 runs (8 atoms): from 33 s (72 k-points, spin-polarised, light settings) to 70 s (363 k-points, spin-polarised, light settings) on 16 vCPUs, summing to 3.5 min.", "The learned potential PET-OMat, finite-difference Hessian to precondition DFT's relaxation (8 atoms): 6 s on 4 vCPUs (AMD EPYC).", "VASP, optB86b-vdW relaxation (8 atoms, 300 k-points, 4 steps): 2.1 min on 16 vCPUs (Intel Xeon).", "VASP, optB86b-vdW single point with band energies (8 atoms, 507 k-points, bands at 114 k-points): 99 s on 16 vCPUs (AMD EPYC).", "Together these used 1.9 vCPU-hours."]}}